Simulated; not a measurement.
{"formula": "C12H11NO2S2", "space_group": "P-1", "property": "band gap", "method": {"name": "HSE06, without phonons or spin–orbit coupling, but for the values that name the coupling", "program": "dft", "known_error": ""}, "notes": ["HSE06's band edges were sought on its k-mesh, at points where the ground state's bands lie at or near their edges, and where its own levels pointed to a narrower gap. So a place that symmetry doesn't fix is usually taken from those bands, and is only rough.", "Coordinates of k are in the reciprocal axes of the conventional cell."], "values": {"band_gap_eV": 3.54, "gap_type": "indirect", "valence_top_at": "near k = (0.38, 0.38, 0.17)", "conduction_bottom_at": "near k = (0, 0.25, 0)", "least_direct_gap_eV": 3.6, "least_direct_gap_at": "near k = (0.06, −0.37, 0.11)", "band_gap_with_spin_orbit_eV": 3.54}, "structure": {"cell": {"a": 6.504, "b": 7.577, "c": 11.847, "alpha": 87.83, "beta": 91.27, "gamma": 71.13}, "sites": [["C", "2i", 0.0191, 0.4458, 0.3192], ["C", "2i", 0.1928, 0.4545, 0.257], ["C", "2i", 0.2074, 0.6372, 0.2529], ["C", "2i", 0.2125, 0.9489, 0.9132], ["C", "2i", 0.2995, 0.6653, 0.5776], ["C", "2i", 0.2995, 0.2114, 0.9118], ["C", "2i", 0.3033, 0.3907, 0.9213], ["C", "2i", 0.3794, 0.8286, 0.5491], ["C", "2i", 0.3774, 0.6918, 0.1961], ["C", "2i", 0.3855, 0.8747, 0.205], ["C", "2i", 0.4513, 0.083, 0.8493], ["C", "2i", 0.4676, 0.437, 0.8657], ["H", "2i", 0.0818, 0.9454, 0.8547], ["H", "2i", 0.1852, 0.4917, 0.9695], ["H", "2i", 0.2417, 0.8449, 0.9831], ["H", "2i", 0.2619, 0.9332, 0.4935], ["H", "2i", 0.2624, 0.6036, 0.501], ["H", "2i", 0.269, 0.9742, 0.2546], ["H", "2i", 0.3026, 0.3353, 0.218], ["H", "2i", 0.4078, 0.8946, 0.6257], ["H", "2i", 0.4175, 0.5575, 0.6312], ["H", "2i", 0.4745, 0.5769, 0.8718], ["H", "2i", 0.5326, 0.7793, 0.506], ["O", "2i", 0.1593, 0.1316, 0.9578], ["O", "2i", 0.4089, 0.9179, 0.8523], ["N", "2i", 0.0543, 0.764, 0.3072], ["S", "2i", 0.0517, 0.7522, 0.6548], ["S", "2i", 0.1098, 0.3356, 0.6342]], "relaxed_in": "r²SCAN+rVV10", "starting_structure": "a measured one from the Crystallography Open Database"}, "ground_state": {"method": "r²SCAN+rVV10", "program": "dft", "energy_above_hull_meV_per_atom": 239, "band_gap_eV": 2.79, "magnetic_order": "none"}, "notes_on_the_results": {"notes": ["Spin–orbit coupling doesn't change the gap in r²SCAN on this structure, and so is taken not to change HSE06's.", "The remaining notes are on the crystal's structure and ground state.", "Its volume ends 6% smaller than in the measured structure from which it began. The calculation leaves out thermal and zero-point expansion."]}, "run_times": {"this_property": ["HSE06 single point with band energies (56 atoms, 18 k-points, bands at 9 k-points): 60 s on 32 vCPUs (AMD EPYC).", "r²SCAN single point, 2 runs (56 atoms): 6 s (18 k-points) and 13 s (80 k-points) on 16 vCPUs (AMD EPYC).", "r²SCAN single point with band energies, 3 runs (56 atoms, 18 k-points): from 8 s (bands at 15 k-points) to 24 s (bands at 111 k-points) on 16 vCPUs (AMD EPYC), summing to 43 s.", "r²SCAN+SOC single point with band energies (56 atoms, 18 k-points, with a search for the band edges over many further k-points): 25 s on 16 vCPUs (AMD EPYC).", "Together these used 55 vCPU-minutes.", "Of these, the runs added for a study of the band edges with spin–orbit coupling (methods run: r²SCAN, r²SCAN+SOC) used 23 vCPU-minutes.", "A calculation may also rest on runs that weren't added for it."]}}